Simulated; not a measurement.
{"material": "amorphous Sb₂₈Ge₂₁Si₆Te₄₅", "family": "selector and phase-change alloys", "design": {"base": "Te", "second": "Ge", "second_percent": 21, "third": "Sb", "third_percent": 28, "fourth": "Si", "fourth_percent": 6}, "nominal_atomic_percent": {"Ge": 21.0, "Sb": 28.0, "Si": 6.0, "Te": 45.0}, "method": "One cell of this glass, which learned potentials quenched from the melt and DFT then relaxed. One cell's values scatter about the glass's. The melts were cooled under a load, which was chosen to bring six trial glasses near their measured densities. So fast a quench leaves more disorder than a real glass has, and the composition may really crystallise or unmix. VASP then calculated the cells in r²SCAN+rVV10 at one k-point, without spin. A cell counts as relaxed if no force is over 0.15 eV/Å. A learned potential proposes how the ions follow a strain or a field, and directions in which it slides are pinned. That can leave one cell's modulus a fifth too high. The moduli are Voigt's averages, an upper bound. Neighbours are counted within 0.4 Å of the sum of their covalent radii but not across four-membered rings, and their means are over the atoms. The mean bond length averages each kind of bond's median. The formation energy is from the elements' crystals and molecules, whose runs had their own cutoff and k-meshes, with no correction. The electrons' responses are plain r²SCAN's. The spectrum is of independent electrons on a finer mesh, with the empty bands raised by HSE06's shift. Tauc's line is fitted where α is 100,000 to 400,000 per cm. The index is at 1550 nm, from that spectrum alone. The index leaves out the defects' absorption, below the Tauc gap or under 0.25 eV in r²SCAN. A nearly gapless cell's index can be a fifth from the others'.", "check_against_measurements": {"summary": "Against measurements on chalcogenide films and glasses, this method's mean error, and its root-mean-square error in a change, were: density 3% low and 4% (32 cases, and 1 with no value); Young's modulus 14% low and 20% (32 cases); index 7% high and 11% (18 cases); dielectric constant κ 4% high and 24% (8 cases, and 2 with no value); Tauc gap 22% low and 29% (27 cases). Over amorphous materials of all sorts, they were 1% high and 2% for 50 bond lengths, and 1% high and 13% for 53 coordination numbers. Between like materials the Tauc gap did no better than predicting no change. There were too few cases to judge dielectric constant κ. No formation energy or thermal conductivity was compared.", "properties": {"density": {"bar": "met", "least_change_taken_as_resolved": "10%"}, "Young's modulus": {"bar": "missed, with an error in a change of 20%, against a bar of 13% and 44% for predicting no change", "least_change_taken_as_resolved": "22%"}, "refractive index": {"bar": "missed, with an error in a change of 11%, against a bar of 3.5% and 22% for predicting no change", "least_change_taken_as_resolved": "13%"}, "mean bond length": {"bar": "missed, with an error in a change of 2.7% among films, against a bar of 2% and 22% for predicting no change", "least_change_taken_as_resolved": "4%"}, "mean coordination number": {"bar": "missed, with an error in a change of 13% (15% among films), against a bar of 10% and 69% for predicting no change", "least_change_taken_as_resolved": "17%"}}, "failed": {"Tauc gap, between like materials": "an error in a change of 29%, against a bar of 9% and 24% for predicting no change"}}, "atoms_in_the_cell": {"Ge": 21, "Sb": 28, "Si": 6, "Te": 45}, "density_g_per_cm3": 5.472, "youngs_modulus_gpa": 25.25, "mean_coordination": 2.88, "mean_bond_length_angstrom": 2.737, "formation_energy_ev_per_atom": 0.046, "static_dielectric_constant": 26.401, "refractive_index": 4.564, "tauc_gap_ev": 0.629, "bulk_modulus_gpa": 20.031, "shear_modulus_gpa": 9.787, "electronic_dielectric_constant": 16.498, "hse06_gap_between_levels_at_gamma_ev": 0.831, "failures": [], "structure_from_the_learned_potential": {"cubic_cell_side_angstrom": 14.735, "positions_angstrom": {"Ge": [[10.609, 10.426, 6.32], [7.696, 1.335, 4.281], [10.543, 7.201, 0.375], [1.784, 13.171, 7.107], [5.223, 8.456, 5.486], [13.582, 12.182, 4.332], [2.724, 7.729, 9.071], [10.138, 3.44, 0.947], [1.396, 8.218, 3.028], [6.957, 1.966, 1.915], [8.418, 6.862, 7.041], [4.23, 5.67, 1.895], [1.19, 12.814, 4.749], [5.148, 7.649, 13.622], [1.08, 3.514, 3.278], [0.094, 11.889, 8.354], [3.318, 9.935, 5.95], [0.591, 4.248, 7.472], [3.021, 9.68, 10.601], [8.789, 4.908, 8.533], [0.231, 0.52, 11.364]], "Sb": [[0.123, 14.292, 0.627], [8.07, 8.014, 14.487], [8.655, 5.038, 11.186], [14.022, 9.465, 7.521], [1.992, 0.755, 8.516], [7.635, 14.531, 0.462], [4.334, 3.59, 9.282], [8.724, 10.681, 0.714], [2.791, 9.042, 13.164], [6.455, 9.399, 3.355], [0.579, 3.486, 13.924], [4.859, 6.268, 8.275], [12.582, 13.293, 8.646], [11.766, 13.321, 5.885], [6.759, 8.88, 7.623], [7.632, 6.842, 2.711], [4.205, 13.603, 13.327], [4.414, 5.913, 5.373], [10.495, 7.268, 3.037], [8.498, 12.136, 9.186], [8.485, 9.268, 11.909], [10.42, 2.222, 5.637], [1.542, 11.933, 10.562], [5.514, 10.615, 10.502], [12.776, 12.508, 1.8], [14.632, 11.16, 12.812], [13.209, 1.375, 5.41], [11.304, 0.15, 2.648]], "Si": [[8.196, 1.399, 9.572], [4.215, 0.144, 2.934], [12.118, 8.725, 14.18], [6.967, 0.073, 11.074], [1.13, 6.298, 10.17], [1.699, 8.631, 7.118]], "Te": [[10.386, 10.132, 2.909], [13.943, 2.569, 1.504], [4.514, 5.129, 13.932], [11.036, 10.858, 9.14], [12.824, 7.714, 11.911], [4.081, 11.918, 7.404], [13.745, 6.1, 8.852], [13.362, 2.609, 12.096], [13.659, 9.586, 4.673], [11.122, 4.061, 7.649], [9.863, 2.432, 11.168], [5.565, 10.983, 13.314], [10.844, 10.812, 13.464], [8.983, 14.546, 7.764], [10.781, 7.69, 6.48], [14.024, 9.221, 0.935], [14.05, 1.788, 8.138], [11.473, 5.006, 14.087], [13.922, 4.33, 5.082], [1.827, 11.99, 14.715], [2.7, 11.019, 3.667], [5.125, 13.069, 1.394], [6.128, 1.296, 13.077], [8.857, 13.313, 11.792], [7.194, 2.966, 7.815], [7.444, 5.325, 5.114], [5.538, 14.614, 5.009], [6.147, 7.66, 11.049], [2.134, 1.191, 13.184], [1.694, 0.183, 3.322], [10.165, 7.478, 10.524], [7.977, 10.97, 6.126], [4.19, 8.447, 1.792], [10.554, 1.012, 0.024], [7.676, 4.023, 0.473], [0.855, 6.976, 12.637], [4.371, 2.327, 1.73], [3.363, 2.554, 6.814], [13.293, 13.716, 12.835], [1.507, 5.723, 1.739], [4.869, 13.738, 10.202], [1.846, 3.926, 10.558], [8.786, 13.752, 3.324], [1.542, 6.769, 5.45], [10.971, 3.986, 3.365]]}}, "structure_relaxed_by_dft": {"cubic_cell_side_angstrom": 14.875, "positions_angstrom": {"Ge": [[10.669, 10.537, 6.322], [7.773, 1.368, 4.308], [10.657, 7.223, 0.382], [1.785, 13.345, 7.154], [5.227, 8.551, 5.574], [13.687, 12.368, 4.436], [2.738, 7.779, 9.102], [10.22, 3.453, 0.931], [1.495, 8.351, 2.95], [7.027, 1.969, 1.923], [8.424, 6.892, 7.049], [4.268, 5.796, 1.843], [1.187, 12.986, 4.773], [5.144, 7.795, 13.8], [1.167, 3.647, 3.32], [0.103, 12.034, 8.414], [3.366, 10.107, 6.059], [0.661, 4.276, 7.511], [3.063, 9.746, 10.609], [8.805, 4.949, 8.559], [0.18, 0.462, 11.533]], "Sb": [[0.012, 14.346, 0.551], [8.174, 8.027, 14.663], [8.688, 5.144, 11.236], [14.203, 9.596, 7.653], [1.98, 0.707, 8.701], [7.718, 14.645, 0.455], [4.417, 3.608, 9.403], [8.781, 10.702, 0.794], [2.705, 9.135, 13.179], [6.498, 9.443, 3.418], [0.681, 3.468, 14.13], [4.855, 6.29, 8.326], [12.71, 13.434, 8.74], [11.873, 13.531, 6.015], [6.84, 8.951, 7.668], [7.697, 6.879, 2.791], [4.23, 13.676, 13.358], [4.377, 5.995, 5.456], [10.598, 7.296, 3.102], [8.59, 12.3, 9.322], [8.605, 9.358, 12.115], [10.589, 2.239, 5.662], [1.618, 12.007, 10.613], [5.597, 10.59, 10.567], [12.851, 12.579, 1.854], [0.146, 11.059, 12.933], [13.407, 1.428, 5.513], [11.374, 0.106, 2.696]], "Si": [[8.308, 1.426, 9.687], [4.238, 0.169, 2.881], [12.252, 8.77, 14.352], [7.061, 0.113, 11.195], [1.126, 6.329, 10.189], [1.733, 8.759, 7.16]], "Te": [[10.449, 10.183, 2.983], [14.144, 2.715, 1.559], [4.553, 5.226, 14.033], [11.112, 10.982, 9.229], [12.982, 7.866, 12.016], [4.117, 12.148, 7.46], [13.892, 6.125, 8.836], [13.538, 2.583, 12.349], [13.752, 9.747, 4.811], [11.166, 4.135, 7.675], [9.956, 2.566, 11.261], [5.589, 11.069, 13.372], [10.906, 10.88, 13.694], [9.177, 14.695, 7.899], [10.774, 7.781, 6.486], [14.1, 9.289, 1.048], [14.193, 1.837, 8.239], [11.509, 5.023, 14.154], [14.084, 4.332, 5.17], [1.842, 12.157, 0.046], [2.712, 11.141, 3.762], [5.182, 13.243, 1.336], [6.169, 1.255, 13.245], [8.991, 13.516, 11.888], [7.252, 2.935, 7.896], [7.44, 5.305, 5.16], [5.576, 14.772, 4.961], [6.249, 7.742, 11.238], [2.128, 1.126, 13.311], [1.718, 0.178, 3.244], [10.237, 7.537, 10.636], [7.992, 11.072, 6.185], [4.178, 8.615, 1.808], [10.703, 0.973, 0.079], [7.741, 4.032, 0.446], [0.816, 7.045, 12.658], [4.426, 2.384, 1.734], [3.417, 2.432, 7.006], [13.429, 13.599, 12.971], [1.535, 5.848, 1.683], [5.027, 13.856, 10.261], [1.916, 3.993, 10.684], [8.824, 13.889, 3.342], [1.516, 6.956, 5.418], [11.098, 4.042, 3.351]]}}, "run_times": ["melt and quench on a learned NEP in LAMMPS, and an anneal on PET-MAD-S 1.6, 6 runs (100 atoms): 966 to 2,487 s each on 4 vCPUs (AMD EPYC).", "r²SCAN+rVV10 relaxation in VASP, 6 runs (100 atoms): 796 to 1,933 s each on 16 vCPUs (AMD EPYC, Intel Xeon).", "r²SCAN response to a field in VASP, 4 runs (100 atoms): 1,498 to 3,443 s each on 16 vCPUs (AMD EPYC, Intel Xeon).", "r²SCAN+rVV10 force constants in VASP, 4 runs (100 atoms): 756 to 1,443 s each on 16 vCPUs (AMD EPYC).", "r²SCAN+rVV10 elastic constants in VASP, 6 runs (100 atoms): 696 to 1,516 s each on 16 vCPUs (AMD EPYC, Intel Xeon).", "HSE06 levels in VASP, 4 runs (100 atoms): 198 to 275 s each on 16 vCPUs (AMD EPYC, Intel Xeon).", "r²SCAN optical spectrum in VASP, 4 runs (100 atoms): 653 to 797 s each on 16 vCPUs (AMD EPYC)."]}